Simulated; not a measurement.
{"formula": "Ba4TiSb4", "space_group": "P4_2/nmc", "property": "electric field gradients and quadrupole couplings", "method": {"name": "r²SCAN+rVV10", "program": "dft", "known_error": "In our tests on 74 crystals, 83 quadrupole couplings of various elements lay typically 10% from the measured ones, and within 25% four times in five, though small ones can be far off."}, "notes": ["The gradients are for atoms at rest. Vzz is the tensor's principal value of largest size. A coupling is the size of eQVzz/h, for the isotope's tabulated quadrupole moment Q (Stone, IAEA, INDC(NDS)-0833, 2021).", "Spin–orbit coupling is left out, which can move the gradients at and beside Sb. In our tests it moved some heavy elements' by next to nothing, and Bi's in Bi₂Se₃ by over half.", "The remaining notes are on the crystal's structure and ground state.", "Without spin–orbit coupling, a narrow gap in r²SCAN+rVV10 of a compound of Sb, Te, Hg or Tl can be too wide as well as too narrow.", "With spin–orbit coupling a gap in r²SCAN+rVV10 is usually too narrow, so it needn't be nearer the real one than the gap without."], "caution": "Some of these results are doubtful; see the notes after them.", "values": {"sites": {"Ba": {"Vzz_1e21_V_per_m2": 2.96, "asymmetry": 0.13, "isotope": "137Ba", "quadrupole_coupling_size_MHz": 16.9, "highest_NQR_line_MHz": 8.47}, "Ti": {"Vzz_1e21_V_per_m2": 1.19, "asymmetry": 0.0, "isotope": "49Ti", "quadrupole_coupling_size_MHz": 7.12, "highest_NQR_line_MHz": 1.53}, "Sb": {"Vzz_1e21_V_per_m2": -5.19, "asymmetry": 0.83, "Vzz_axis": "towards a neighbouring Ti", "isotope": "121Sb", "quadrupole_coupling_size_MHz": 68.1, "highest_NQR_line_MHz": 18.5}}}, "structure": {"origin_choice": 2, "cell": {"a": 9.975, "c": 7.267}, "sites": [["Ba", "8g", 0.25, 0.0228, 0.5653], ["Ti", "2a", 0.75, 0.25, 0.75], ["Sb", "8g", 0.25, 0.5249, 0.0484]], "relaxed_in": "r²SCAN+rVV10", "starting_structure": "a calculated one from the Alexandria database"}, "ground_state": {"method": "r²SCAN+rVV10", "program": "dft", "energy_above_hull_meV_per_atom": 17, "magnetic_order": "none"}, "notes_on_the_results": {"notes": ["By Löwdin's projections, Sb's p orbital along the axis of Vzz holds 1.31 electrons, and the two across it 1.34 each on average. These counts move charge from anions to cations, so they compare only between sites with like neighbours, and to about 0.03 electron. In our tests an imbalance of under 0.2 electron followed the gradient poorly.", "Where the asymmetry is near 1, Vzz's sign and axis say little.", "The remaining notes are on the crystal's structure and ground state.", "Another structure of this formula, one built by analogy with a form of Ba₄TiAs₄, in space group P-43n, lies 17 meV per atom below the crystal."]}, "run_times": {"this_property": ["r²SCAN+rVV10 single point with electric field gradients (18 atoms, 54 k-points): 38 s on 4 vCPUs (AMD EPYC).", "r²SCAN+rVV10 single point (18 atoms, 54 k-points): 64 s on 4 vCPUs (AMD EPYC).", "Together these used 6.8 vCPU-minutes."]}}